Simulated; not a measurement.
{"material": "amorphous SmTaO₄ on 4H-SiC", "family": "amorphous insulators on GaN and silicon carbide", "design": {"channel": "4H-SiC", "host": "Ta", "guest": "Sm", "share": 0.5, "nitrogen": 0}, "what": "one periodic stack of amorphous SmTaO₄ and 4H-SiC(0001), with two interfaces", "formula": "Sm15Ta15C120H24O72Si120", "method": "Quenched from the melt with the learned potential PET-MAD, and partly relaxed in r²SCAN (our DFT code) with the channel's inner planes held. The barriers use this stack's line-up, HSE06 edges for the channel, and dielectric-dependent PBE0 edges for the vibrating glass. The channel is two mirrored halves, whose backs are capped with hydrogen and face each other across a gap.", "check_against_measurements": {"summary": "Barriers for holes were compared with 18 photoemission values from three groups, mostly of simple oxides on GaN. A change of insulator within one group's values was 0.63 eV off, against 1.03 eV for predicting no change, but among the metal oxides alone it was hardly better than predicting no change. Barriers for electrons failed the same check (1.6 eV off, no better than no change), and oxynitrides, the interface's own dipole and the other properties are unchecked.", "properties": {"barrier for holes": {"bar": "missed, with an error in a change of 0.63 eV, where 0.5 was allowed and predicting no change gives 1.03", "least_change_taken_as_resolved": "0.65 eV"}}, "failed": {"barrier for electrons": "an error in a change of 1.63 eV, against a bar of 0.50 and 1.60 for predicting no change"}}, "known_limit": "Against 12 measured cases on GaN and SiC, ten of this method's conduction edges were within about 0.8 eV, as often high as low. MgO's was about 3 eV too low, and that of an oxide of Al and Ti 1.5 eV too high. So a change in the barrier for electrons between insulators was no better than predicting none. Where our DFT code holds a lanthanide's 4f shell in the core, it uses pslibrary's PAW files with an added f projector. That projector was set by agreement with VASP, so a repeat in VASP isn't wholly independent.", "caveats": ["The learned potential treated Sm as Y. DFT has Sm with its 4f shell in the core, so the edges leave out any 4f levels.", "By our own rule, a cell is partly crystallised if its cations' strongest Bragg peak is over half a perfect crystal's. Glassy ones have 0.15 to 0.4 of it, and some lie between.", "The hybrid's gaps of these glasses can miss those of real films by about 2 eV either way. Silica's is 9.9 eV against a measured 8.9 (Afanas'ev and Stesmans, 2000), and MgO's barriers on GaN are 2.3 eV for holes and 0.1 for electrons, against a measured 1.2 and 2.8 (Supardan and colleagues, 2019)."], "quench_ps": 13.8, "partly_crystallised": false, "strongest_bragg_peak_of_the_cations": 0.316, "barriers_ev": {"electrons": 0.41, "holes": 2.206}, "r2scan_gap_at_one_k_point_ev": 2.551, "largest_force_left_ev_angstrom": 0.133, "structure_from_learned_potential": {"lattice_angstrom": [[9.228, 5.328, 0.0], [-9.228, 5.328, 0.0], [0.0, 0.0, 44.951]], "sites_fractional": [["Si", 0.9963, 0.5027, 0.6093], ["Si", 0.1628, 0.8368, 0.6106], ["Si", 0.0002, 0.0018, 0.61], ["Si", 0.1625, 0.3351, 0.6095], ["Si", 0.3321, 0.6692, 0.6107], ["Si", 0.3296, 0.166, 0.6094], ["Si", 0.4986, 0.5062, 0.6095], ["Si", 0.6613, 0.8342, 0.61], ["Si", 0.495, 0.0001, 0.6092], ["Si", 0.6617, 0.3326, 0.6097], ["Si", 0.8289, 0.6653, 0.6086], ["Si", 0.8314, 0.1696, 0.6097], ["C", 0.1649, 0.6693, 0.5969], ["C", 0.329, 0.0003, 0.5952], ["C", 0.1649, 0.1692, 0.5955], ["C", 0.3303, 0.5021, 0.596], ["C", 0.4962, 0.8337, 0.5953], ["C", 0.4969, 0.3357, 0.5964], ["C", 0.6651, 0.6698, 0.5953], ["C", 0.8314, 0.0014, 0.597], ["C", 0.664, 0.1676, 0.5957], ["C", 0.8291, 0.4985, 0.5952], ["C", 0.9964, 0.8333, 0.5957], ["C", 0.9971, 0.3361, 0.5954], ["Si", 0.1667, 0.6674, 0.5542], ["Si", 0.3323, 0.9998, 0.5536], ["Si", 0.1664, 0.1671, 0.5537], ["Si", 0.3328, 0.5005, 0.5538], ["Si", 0.4991, 0.833, 0.5537], ["Si", 0.4994, 0.3337, 0.5539], ["Si", 0.6664, 0.6674, 0.5536], ["Si", 0.8329, 0.0001, 0.5542], ["Si", 0.6664, 0.167, 0.5537], ["Si", 0.8326, 0.4993, 0.5534], ["Si", 0.9996, 0.8334, 0.5538], ["Si", 0.9994, 0.3338, 0.5536], ["C", 0.1667, 0.5, 0.5397], ["C", 0.3333, 0.8333, 0.5397], ["C", 0.1667, 1.0, 0.5397], ["C", 0.3333, 0.3333, 0.5397], ["C", 0.5, 0.6667, 0.5397], ["C", 0.5, 0.1667, 0.5397], ["C", 0.6667, 0.5, 0.5397], ["C", 0.8333, 0.8333, 0.5397], ["C", 0.6667, 1.0, 0.5397], ["C", 0.8333, 0.3333, 0.5397], ["C", 0.0, 0.6667, 0.5397], ["C", 0.0, 0.1667, 0.5397], ["Si", 0.1667, 0.5, 0.4976], ["Si", 0.3333, 0.8333, 0.4976], ["Si", 0.1667, 1.0, 0.4976], ["Si", 0.3333, 0.3333, 0.4976], ["Si", 0.5, 0.6667, 0.4976], ["Si", 0.5, 0.1667, 0.4976], ["Si", 0.6667, 0.5, 0.4976], ["Si", 0.8333, 0.8333, 0.4976], ["Si", 0.6667, 1.0, 0.4976], ["Si", 0.8333, 0.3333, 0.4976], ["Si", 0.0, 0.6667, 0.4976], ["Si", 0.0, 0.1667, 0.4976], ["C", 0.1667, 0.6667, 0.4836], ["C", 0.3333, 0.0, 0.4836], ["C", 0.1667, 0.1667, 0.4836], ["C", 0.3333, 0.5, 0.4836], ["C", 0.5, 0.8333, 0.4836], ["C", 0.5, 0.3333, 0.4836], ["C", 0.6667, 0.6667, 0.4836], ["C", 0.8333, 0.0, 0.4836], ["C", 0.6667, 0.1667, 0.4836], ["C", 0.8333, 0.5, 0.4836], ["C", 0.0, 0.8333, 0.4836], ["C", 0.0, 0.3333, 0.4836], ["Si", 0.1667, 0.6667, 0.4416], ["Si", 0.3333, 0.0, 0.4416], ["Si", 0.1667, 0.1667, 0.4416], ["Si", 0.3333, 0.5, 0.4416], ["Si", 0.5, 0.8333, 0.4416], ["Si", 0.5, 0.3333, 0.4416], ["Si", 0.6667, 0.6667, 0.4416], ["Si", 0.8333, 0.0, 0.4416], ["Si", 0.6667, 0.1667, 0.4416], ["Si", 0.8333, 0.5, 0.4416], ["Si", 0.0, 0.8333, 0.4416], ["Si", 0.0, 0.3333, 0.4416], ["C", 1.0, 0.5, 0.4277], ["C", 0.1667, 0.8333, 0.4277], ["C", 0.0, 0.0, 0.4277], ["C", 0.1667, 0.3333, 0.4277], ["C", 0.3333, 0.6667, 0.4277], ["C", 0.3333, 0.1667, 0.4277], ["C", 0.5, 0.5, 0.4277], ["C", 0.6667, 0.8333, 0.4277], ["C", 0.5, 1.0, 0.4277], ["C", 0.6667, 0.3333, 0.4277], ["C", 0.8333, 0.6667, 0.4277], ["C", 0.8333, 0.1667, 0.4277], ["Si", 1.0, 0.5, 0.3856], ["Si", 0.1667, 0.8333, 0.3856], ["Si", 0.0, 0.0, 0.3856], ["Si", 0.1667, 0.3333, 0.3856], ["Si", 0.3333, 0.6667, 0.3856], ["Si", 0.3333, 0.1667, 0.3856], ["Si", 0.5, 0.5, 0.3856], ["Si", 0.6667, 0.8333, 0.3856], ["Si", 0.5, 1.0, 0.3856], ["Si", 0.6667, 0.3333, 0.3856], ["Si", 0.8333, 0.6667, 0.3856], ["Si", 0.8333, 0.1667, 0.3856], ["C", 0.1667, 0.6667, 0.3716], ["C", 0.3333, 0.0, 0.3716], ["C", 0.1667, 0.1667, 0.3716], ["C", 0.3333, 0.5, 0.3716], ["C", 0.5, 0.8333, 0.3716], ["C", 0.5, 0.3333, 0.3716], ["C", 0.6667, 0.6667, 0.3716], ["C", 0.8333, 0.0, 0.3716], ["C", 0.6667, 0.1667, 0.3716], ["C", 0.8333, 0.5, 0.3716], ["C", 0.0, 0.8333, 0.3716], ["C", 0.0, 0.3333, 0.3716], ["H", 0.1667, 0.6667, 0.3478], ["H", 0.3333, 0.0, 0.3478], ["H", 0.1667, 0.1667, 0.3478], ["H", 0.3333, 0.5, 0.3478], ["H", 0.5, 0.8333, 0.3478], ["H", 0.5, 0.3333, 0.3478], ["H", 0.6667, 0.6667, 0.3478], ["H", 0.8333, 0.0, 0.3478], ["H", 0.6667, 0.1667, 0.3478], ["H", 0.8333, 0.5, 0.3478], ["H", 0.0, 0.8333, 0.3478], ["H", 0.0, 0.3333, 0.3478], ["Si", 0.004, 0.5044, 0.9995], ["Si", 0.1622, 0.8334, 0.0004], ["Si", 0.0012, 0.0022, 0.9985], ["Si", 0.1719, 0.3397, 0.9986], ["Si", 0.3343, 0.6692, 0.9995], ["Si", 0.3369, 0.169, 0.9999], ["Si", 0.5017, 0.4978, 0.0007], ["Si", 0.6685, 0.8374, 0.9997], ["Si", 0.5017, 0.0018, 0.0003], ["Si", 0.6652, 0.3321, 0.9993], ["Si", 0.8286, 0.6646, 0.9997], ["Si", 0.8415, 0.1711, 0.9993], ["C", 0.1687, 0.6698, 0.014], ["C", 0.3328, 0.0002, 0.0136], ["C", 0.1688, 0.1694, 0.0126], ["C", 0.3365, 0.5034, 0.0135], ["C", 0.5001, 0.8349, 0.0138], ["C", 0.5014, 0.3328, 0.0147], ["C", 0.6653, 0.6677, 0.0141], ["C", 0.8366, 0.0029, 0.0136], ["C", 0.6707, 0.1682, 0.0132], ["C", 0.8335, 0.4993, 0.0129], ["C", 0.9968, 0.8337, 0.0137], ["C", 0.0047, 0.338, 0.0135], ["Si", 0.1671, 0.6672, 0.056], ["Si", 0.3331, 1.0, 0.0559], ["Si", 0.1668, 0.1671, 0.0553], ["Si", 0.3337, 0.5006, 0.0558], ["Si", 0.4998, 0.8333, 0.0559], ["Si", 0.5003, 0.3332, 0.0563], ["Si", 0.6664, 0.667, 0.0559], ["Si", 0.8341, 0.0005, 0.0557], ["Si", 0.6677, 0.1671, 0.0556], ["Si", 0.8333, 0.4996, 0.0555], ["Si", 0.9991, 0.8336, 0.0558], ["Si", 0.0008, 0.3342, 0.0556], ["C", 0.1667, 0.5, 0.0699], ["C", 0.3333, 0.8333, 0.0699], ["C", 0.1667, 1.0, 0.0699], ["C", 0.3333, 0.3333, 0.0699], ["C", 0.5, 0.6667, 0.0699], ["C", 0.5, 0.1667, 0.0699], ["C", 0.6667, 0.5, 0.0699], ["C", 0.8333, 0.8333, 0.0699], ["C", 0.6667, 1.0, 0.0699], ["C", 0.8333, 0.3333, 0.0699], ["C", 0.0, 0.6667, 0.0699], ["C", 0.0, 0.1667, 0.0699], ["Si", 0.1667, 0.5, 0.112], ["Si", 0.3333, 0.8333, 0.112], ["Si", 0.1667, 1.0, 0.112], ["Si", 0.3333, 0.3333, 0.112], ["Si", 0.5, 0.6667, 0.112], ["Si", 0.5, 0.1667, 0.112], ["Si", 0.6667, 0.5, 0.112], ["Si", 0.8333, 0.8333, 0.112], ["Si", 0.6667, 1.0, 0.112], ["Si", 0.8333, 0.3333, 0.112], ["Si", 0.0, 0.6667, 0.112], ["Si", 0.0, 0.1667, 0.112], ["C", 0.1667, 0.6667, 0.1261], ["C", 0.3333, 0.0, 0.1261], ["C", 0.1667, 0.1667, 0.1261], ["C", 0.3333, 0.5, 0.1261], ["C", 0.5, 0.8333, 0.1261], ["C", 0.5, 0.3333, 0.1261], ["C", 0.6667, 0.6667, 0.1261], ["C", 0.8333, 0.0, 0.1261], ["C", 0.6667, 0.1667, 0.1261], ["C", 0.8333, 0.5, 0.1261], ["C", 0.0, 0.8333, 0.1261], ["C", 0.0, 0.3333, 0.1261], ["Si", 0.1667, 0.6667, 0.1681], ["Si", 0.3333, 0.0, 0.1681], ["Si", 0.1667, 0.1667, 0.1681], ["Si", 0.3333, 0.5, 0.1681], ["Si", 0.5, 0.8333, 0.1681], ["Si", 0.5, 0.3333, 0.1681], ["Si", 0.6667, 0.6667, 0.1681], ["Si", 0.8333, 0.0, 0.1681], ["Si", 0.6667, 0.1667, 0.1681], ["Si", 0.8333, 0.5, 0.1681], ["Si", 0.0, 0.8333, 0.1681], ["Si", 0.0, 0.3333, 0.1681], ["C", 1.0, 0.5, 0.1819], ["C", 0.1667, 0.8333, 0.1819], ["C", 0.0, 0.0, 0.1819], ["C", 0.1667, 0.3333, 0.1819], ["C", 0.3333, 0.6667, 0.1819], ["C", 0.3333, 0.1667, 0.1819], ["C", 0.5, 0.5, 0.1819], ["C", 0.6667, 0.8333, 0.1819], ["C", 0.5, 1.0, 0.1819], ["C", 0.6667, 0.3333, 0.1819], ["C", 0.8333, 0.6667, 0.1819], ["C", 0.8333, 0.1667, 0.1819], ["Si", 1.0, 0.5, 0.2241], ["Si", 0.1667, 0.8333, 0.2241], ["Si", 0.0, 0.0, 0.2241], ["Si", 0.1667, 0.3333, 0.2241], ["Si", 0.3333, 0.6667, 0.2241], ["Si", 0.3333, 0.1667, 0.2241], ["Si", 0.5, 0.5, 0.2241], ["Si", 0.6667, 0.8333, 0.2241], ["Si", 0.5, 1.0, 0.2241], ["Si", 0.6667, 0.3333, 0.2241], ["Si", 0.8333, 0.6667, 0.2241], ["Si", 0.8333, 0.1667, 0.2241], ["C", 0.1667, 0.6667, 0.2381], ["C", 0.3333, 0.0, 0.2381], ["C", 0.1667, 0.1667, 0.2381], ["C", 0.3333, 0.5, 0.2381], ["C", 0.5, 0.8333, 0.2381], ["C", 0.5, 0.3333, 0.2381], ["C", 0.6667, 0.6667, 0.2381], ["C", 0.8333, 0.0, 0.2381], ["C", 0.6667, 0.1667, 0.2381], ["C", 0.8333, 0.5, 0.2381], ["C", 0.0, 0.8333, 0.2381], ["C", 0.0, 0.3333, 0.2381], ["H", 0.1667, 0.6667, 0.2619], ["H", 0.3333, 0.0, 0.2619], ["H", 0.1667, 0.1667, 0.2619], ["H", 0.3333, 0.5, 0.2619], ["H", 0.5, 0.8333, 0.2619], ["H", 0.5, 0.3333, 0.2619], ["H", 0.6667, 0.6667, 0.2619], ["H", 0.8333, 0.0, 0.2619], ["H", 0.6667, 0.1667, 0.2619], ["H", 0.8333, 0.5, 0.2619], ["H", 0.0, 0.8333, 0.2619], ["H", 0.0, 0.3333, 0.2619], ["O", 0.9787, 0.046, 0.8495], ["O", 0.8585, 0.1785, 0.9628], ["Sm", 0.6171, 0.3633, 0.7458], ["Sm", 0.1981, 0.7222, 0.684], ["O", 0.5439, 0.1701, 0.7151], ["Sm", 0.2051, 0.3643, 0.7284], ["O", 0.1791, 0.3521, 0.9624], ["O", 0.406, 0.2792, 0.8539], ["O", 0.951, 0.6593, 0.6983], ["O", 0.6675, 0.292, 0.8401], ["O", 0.7136, 0.9996, 0.7969], ["O", 0.1368, 0.4965, 0.6969], ["O", 0.9937, 0.9221, 0.7019], ["O", 0.6569, 0.3333, 0.647], ["Ta", 0.5507, 0.8318, 0.8198], ["O", 0.0267, 0.5241, 0.9632], ["O", 0.6397, 0.8235, 0.6461], ["O", 0.2622, 0.9453, 0.699], ["O", 0.0222, 0.0074, 0.6457], ["O", 0.0366, 0.9935, 0.8982], ["Ta", 0.5898, 0.4205, 0.8308], ["Sm", 0.5336, 0.6681, 0.9351], ["O", 0.3318, 0.6663, 0.9622], ["Sm", 0.371, 0.4878, 0.8718], ["Sm", 0.2349, 0.7643, 0.8585], ["O", 0.6866, 0.8746, 0.8523], ["O", 0.7602, 0.7807, 0.9067], ["O", 0.8328, 0.8574, 0.7522], ["Sm", 0.6853, 0.144, 0.9328], ["O", 0.6595, 0.226, 0.7758], ["Ta", 0.4966, 0.3223, 0.933], ["O", 0.1417, 0.6814, 0.8151], ["O", 0.456, 0.8244, 0.6985], ["O", 0.5026, 0.0079, 0.9637], ["O", 0.8199, 0.64, 0.6446], ["Ta", 0.0056, 0.3328, 0.6746], ["Ta", 0.8384, 0.7573, 0.7182], ["O", 0.145, 0.3358, 0.6456], ["O", 0.7566, 0.5472, 0.8073], ["O", 0.2138, 0.496, 0.7687], ["Ta", 0.1595, 0.0196, 0.6765], ["O", 0.3919, 0.3252, 0.7439], ["Sm", 0.958, 0.0835, 0.8006], ["Sm", 0.4924, 0.1327, 0.8713], ["O", 0.2314, 0.1968, 0.6954], ["O", 0.9925, 0.2122, 0.7037], ["Ta", 0.1631, 0.5746, 0.9306], ["O", 0.7834, 0.6048, 0.7501], ["Sm", 0.3987, 0.9629, 0.7381], ["O", 0.1437, 0.7223, 0.9084], ["O", 0.8252, 0.086, 0.9026], ["O", 0.5796, 0.5645, 0.8503], ["Ta", 0.7819, 0.7169, 0.7864], ["Ta", 0.1841, 0.1209, 0.8625], ["Sm", 0.9599, 0.8123, 0.9345], ["O", 0.0044, 0.0043, 0.9615], ["Ta", 0.8344, 0.9431, 0.8813], ["O", 0.3258, 0.1605, 0.646], ["Sm", 0.4456, 0.3497, 0.6781], ["O", 0.9035, 0.2568, 0.8136], ["O", 0.8162, 0.6587, 0.9637], ["O", 0.1484, 0.8323, 0.9639], ["O", 0.4806, 0.3548, 0.7957], ["O", 0.3493, 0.1597, 0.9089], ["O", 0.494, 0.0037, 0.6448], ["O", 0.0502, 0.4049, 0.9117], ["O", 0.6472, 0.3195, 0.9626], ["O", 0.6638, 0.8409, 0.9639], ["Sm", 0.3243, 0.9641, 0.9335], ["O", 0.3523, 0.1727, 0.9631], ["O", 0.6819, 0.7436, 0.6981], ["O", 0.1981, 0.7401, 0.7439], ["O", 0.626, 0.2925, 0.9081], ["O", 0.3121, 0.0494, 0.7707], ["O", 0.186, 0.2749, 0.8836], ["O", 0.4915, 0.4652, 0.9092], ["O", 0.8334, 0.3448, 0.6902], ["O", 0.5313, 0.0033, 0.8329], ["O", 0.1173, 0.1829, 0.7637], ["O", 0.1597, 0.8452, 0.647], ["Ta", 0.8189, 0.5058, 0.6736], ["Ta", 0.7077, 0.1726, 0.8105], ["O", 0.2485, 0.9761, 0.8613], ["O", 0.3379, 0.6729, 0.6478], ["O", 0.4912, 0.9836, 0.9035], ["Ta", 0.5015, 0.6977, 0.677], ["Sm", 0.641, 0.121, 0.6777], ["Sm", 0.0466, 0.2002, 0.9293], ["O", 0.9317, 0.8605, 0.806], ["O", 0.6645, 0.4723, 0.699], ["O", 0.4989, 0.5222, 0.6456], ["O", 0.3381, 0.6187, 0.9057], ["Ta", 0.2274, 0.6687, 0.7792], ["O", 0.1967, 0.1663, 0.8185], ["O", 0.3858, 0.6917, 0.8421], ["O", 0.5028, 0.4823, 0.9641], ["Ta", 0.2929, 0.2051, 0.7789], ["O", 0.8373, 0.1829, 0.6463], ["O", 0.9889, 0.5063, 0.6466], ["O", 0.6099, 0.7128, 0.7974], ["O", 0.4233, 0.8168, 0.7829], ["O", 0.401, 0.5197, 0.6978]]}, "structure_after_r2scan": {"lattice_angstrom": [[9.228, 5.328, 0.0], [-9.228, 5.328, 0.0], [0.0, 0.0, 44.951]], "sites_fractional": [["Si", 0.999, 0.4996, 0.6087], ["Si", 0.1646, 0.8349, 0.6095], ["Si", 0.0011, 0.9992, 0.6099], ["Si", 0.1638, 0.3317, 0.6093], ["Si", 0.3353, 0.666, 0.6101], ["Si", 0.3294, 0.1621, 0.609], ["Si", 0.5, 0.5029, 0.6095], ["Si", 0.6638, 0.8332, 0.6105], ["Si", 0.4973, 0.9992, 0.6096], ["Si", 0.6629, 0.3317, 0.609], ["Si", 0.8317, 0.6636, 0.609], ["Si", 0.8331, 0.1671, 0.6088], ["C", 0.1673, 0.6672, 0.5969], ["C", 0.3314, 0.9984, 0.5951], ["C", 0.1655, 0.1665, 0.5954], ["C", 0.3319, 0.4989, 0.5959], ["C", 0.4987, 0.8328, 0.5957], ["C", 0.4969, 0.333, 0.5963], ["C", 0.6668, 0.668, 0.596], ["C", 0.8326, 0.9989, 0.5967], ["C", 0.6653, 0.1663, 0.5957], ["C", 0.8317, 0.4974, 0.5951], ["C", 0.9975, 0.8314, 0.5955], ["C", 0.9991, 0.3338, 0.5951], ["Si", 0.1671, 0.667, 0.554], ["Si", 0.3328, 0.9995, 0.5535], ["Si", 0.1665, 0.1666, 0.5536], ["Si", 0.3331, 0.4997, 0.5538], ["Si", 0.4997, 0.8331, 0.5538], ["Si", 0.4991, 0.3332, 0.5538], ["Si", 0.6668, 0.6673, 0.5538], ["Si", 0.833, 0.9993, 0.5541], ["Si", 0.6664, 0.1666, 0.5537], ["Si", 0.833, 0.4992, 0.5534], ["Si", 0.9994, 0.833, 0.5537], ["Si", 0.9997, 0.3334, 0.5534], ["C", 0.1667, 0.5, 0.5397], ["C", 0.3333, 0.8333, 0.5397], ["C", 0.1667, 1.0, 0.5397], ["C", 0.3333, 0.3333, 0.5397], ["C", 0.5, 0.6667, 0.5397], ["C", 0.5, 0.1667, 0.5397], ["C", 0.6667, 0.5, 0.5397], ["C", 0.8333, 0.8333, 0.5397], ["C", 0.6667, 1.0, 0.5397], ["C", 0.8333, 0.3333, 0.5397], ["C", 0.0, 0.6667, 0.5397], ["C", 0.0, 0.1667, 0.5397], ["Si", 0.1667, 0.5, 0.4976], ["Si", 0.3333, 0.8333, 0.4976], ["Si", 0.1667, 1.0, 0.4976], ["Si", 0.3333, 0.3333, 0.4976], ["Si", 0.5, 0.6667, 0.4976], ["Si", 0.5, 0.1667, 0.4976], ["Si", 0.6667, 0.5, 0.4976], ["Si", 0.8333, 0.8333, 0.4976], ["Si", 0.6667, 1.0, 0.4976], ["Si", 0.8333, 0.3333, 0.4976], ["Si", 0.0, 0.6667, 0.4976], ["Si", 0.0, 0.1667, 0.4976], ["C", 0.1667, 0.6667, 0.4836], ["C", 0.3333, 0.0, 0.4836], ["C", 0.1667, 0.1667, 0.4836], ["C", 0.3333, 0.5, 0.4836], ["C", 0.5, 0.8333, 0.4836], ["C", 0.5, 0.3333, 0.4836], ["C", 0.6667, 0.6667, 0.4836], ["C", 0.8333, 0.0, 0.4836], ["C", 0.6667, 0.1667, 0.4836], ["C", 0.8333, 0.5, 0.4836], ["C", 0.0, 0.8333, 0.4836], ["C", 0.0, 0.3333, 0.4836], ["Si", 0.1667, 0.6667, 0.4416], ["Si", 0.3333, 0.0, 0.4416], ["Si", 0.1667, 0.1667, 0.4416], ["Si", 0.3333, 0.5, 0.4416], ["Si", 0.5, 0.8333, 0.4416], ["Si", 0.5, 0.3333, 0.4416], ["Si", 0.6667, 0.6667, 0.4416], ["Si", 0.8333, 0.0, 0.4416], ["Si", 0.6667, 0.1667, 0.4416], ["Si", 0.8333, 0.5, 0.4416], ["Si", 0.0, 0.8333, 0.4416], ["Si", 0.0, 0.3333, 0.4416], ["C", 1.0, 0.5, 0.4277], ["C", 0.1667, 0.8333, 0.4277], ["C", 0.0, 0.0, 0.4277], ["C", 0.1667, 0.3333, 0.4277], ["C", 0.3333, 0.6667, 0.4277], ["C", 0.3333, 0.1667, 0.4277], ["C", 0.5, 0.5, 0.4277], ["C", 0.6667, 0.8333, 0.4277], ["C", 0.5, 1.0, 0.4277], ["C", 0.6667, 0.3333, 0.4277], ["C", 0.8333, 0.6667, 0.4277], ["C", 0.8333, 0.1667, 0.4277], ["Si", 1.0, 0.5, 0.3856], ["Si", 0.1667, 0.8333, 0.3856], ["Si", 0.0, 0.0, 0.3856], ["Si", 0.1667, 0.3333, 0.3856], ["Si", 0.3333, 0.6667, 0.3856], ["Si", 0.3333, 0.1667, 0.3856], ["Si", 0.5, 0.5, 0.3856], ["Si", 0.6667, 0.8333, 0.3856], ["Si", 0.5, 1.0, 0.3856], ["Si", 0.6667, 0.3333, 0.3856], ["Si", 0.8333, 0.6667, 0.3856], ["Si", 0.8333, 0.1667, 0.3856], ["C", 0.1667, 0.6667, 0.3716], ["C", 0.3333, 0.0, 0.3716], ["C", 0.1667, 0.1667, 0.3716], ["C", 0.3333, 0.5, 0.3716], ["C", 0.5, 0.8333, 0.3716], ["C", 0.5, 0.3333, 0.3716], ["C", 0.6667, 0.6667, 0.3716], ["C", 0.8333, 0.0, 0.3716], ["C", 0.6667, 0.1667, 0.3716], ["C", 0.8333, 0.5, 0.3716], ["C", 0.0, 0.8333, 0.3716], ["C", 0.0, 0.3333, 0.3716], ["H", 0.1667, 0.6667, 0.3478], ["H", 0.3333, 0.0, 0.3478], ["H", 0.1667, 0.1667, 0.3478], ["H", 0.3333, 0.5, 0.3478], ["H", 0.5, 0.8333, 0.3478], ["H", 0.5, 0.3333, 0.3478], ["H", 0.6667, 0.6667, 0.3478], ["H", 0.8333, 0.0, 0.3478], ["H", 0.6667, 0.1667, 0.3478], ["H", 0.8333, 0.5, 0.3478], ["H", 0.0, 0.8333, 0.3478], ["H", 0.0, 0.3333, 0.3478], ["Si", 0.0031, 0.5036, 0.9999], ["Si", 0.1635, 0.8317, 0.0015], ["Si", 0.9993, 0.9956, 0.9981], ["Si", 0.1705, 0.3407, 0.999], ["Si", 0.336, 0.6676, 0.9999], ["Si", 0.3363, 0.1675, 0.9998], ["Si", 0.4982, 0.4931, 0.0012], ["Si", 0.6677, 0.8389, 0.9998], ["Si", 0.4995, 0.0004, 0.0008], ["Si", 0.6674, 0.3335, 0.001], ["Si", 0.8254, 0.6637, 0.0006], ["Si", 0.8437, 0.1699, 1.0], ["C", 0.1694, 0.6679, 0.0142], ["C", 0.3323, 0.0002, 0.0141], ["C", 0.1672, 0.1683, 0.0116], ["C", 0.3354, 0.5013, 0.0142], ["C", 0.5, 0.8346, 0.014], ["C", 0.5005, 0.3303, 0.0153], ["C", 0.6619, 0.6672, 0.014], ["C", 0.8366, 0.0004, 0.0138], ["C", 0.6709, 0.1668, 0.0132], ["C", 0.8345, 0.5006, 0.0136], ["C", 0.9963, 0.8306, 0.0142], ["C", 0.0041, 0.338, 0.014], ["Si", 0.1673, 0.6666, 0.056], ["Si", 0.3331, 0.0002, 0.0561], ["Si", 0.1665, 0.167, 0.055], ["Si", 0.3335, 0.5002, 0.056], ["Si", 0.4997, 0.8331, 0.056], ["Si", 0.4997, 0.3324, 0.0565], ["Si", 0.6655, 0.6671, 0.0559], ["Si", 0.8341, 0.9997, 0.0557], ["Si", 0.6677, 0.1665, 0.0557], ["Si", 0.8338, 0.5001, 0.0558], ["Si", 0.9988, 0.8329, 0.0559], ["Si", 0.0009, 0.3343, 0.0559], ["C", 0.1667, 0.5, 0.0699], ["C", 0.3333, 0.8333, 0.0699], ["C", 0.1667, 1.0, 0.0699], ["C", 0.3333, 0.3333, 0.0699], ["C", 0.5, 0.6667, 0.0699], ["C", 0.5, 0.1667, 0.0699], ["C", 0.6667, 0.5, 0.0699], ["C", 0.8333, 0.8333, 0.0699], ["C", 0.6667, 1.0, 0.0699], ["C", 0.8333, 0.3333, 0.0699], ["C", 0.0, 0.6667, 0.0699], ["C", 0.0, 0.1667, 0.0699], ["Si", 0.1667, 0.5, 0.112], ["Si", 0.3333, 0.8333, 0.112], ["Si", 0.1667, 1.0, 0.112], ["Si", 0.3333, 0.3333, 0.112], ["Si", 0.5, 0.6667, 0.112], ["Si", 0.5, 0.1667, 0.112], ["Si", 0.6667, 0.5, 0.112], ["Si", 0.8333, 0.8333, 0.112], ["Si", 0.6667, 1.0, 0.112], ["Si", 0.8333, 0.3333, 0.112], ["Si", 0.0, 0.6667, 0.112], ["Si", 0.0, 0.1667, 0.112], ["C", 0.1667, 0.6667, 0.1261], ["C", 0.3333, 0.0, 0.1261], ["C", 0.1667, 0.1667, 0.1261], ["C", 0.3333, 0.5, 0.1261], ["C", 0.5, 0.8333, 0.1261], ["C", 0.5, 0.3333, 0.1261], ["C", 0.6667, 0.6667, 0.1261], ["C", 0.8333, 0.0, 0.1261], ["C", 0.6667, 0.1667, 0.1261], ["C", 0.8333, 0.5, 0.1261], ["C", 0.0, 0.8333, 0.1261], ["C", 0.0, 0.3333, 0.1261], ["Si", 0.1667, 0.6667, 0.1681], ["Si", 0.3333, 0.0, 0.1681], ["Si", 0.1667, 0.1667, 0.1681], ["Si", 0.3333, 0.5, 0.1681], ["Si", 0.5, 0.8333, 0.1681], ["Si", 0.5, 0.3333, 0.1681], ["Si", 0.6667, 0.6667, 0.1681], ["Si", 0.8333, 0.0, 0.1681], ["Si", 0.6667, 0.1667, 0.1681], ["Si", 0.8333, 0.5, 0.1681], ["Si", 0.0, 0.8333, 0.1681], ["Si", 0.0, 0.3333, 0.1681], ["C", 1.0, 0.5, 0.1819], ["C", 0.1667, 0.8333, 0.1819], ["C", 0.0, 0.0, 0.1819], ["C", 0.1667, 0.3333, 0.1819], ["C", 0.3333, 0.6667, 0.1819], ["C", 0.3333, 0.1667, 0.1819], ["C", 0.5, 0.5, 0.1819], ["C", 0.6667, 0.8333, 0.1819], ["C", 0.5, 1.0, 0.1819], ["C", 0.6667, 0.3333, 0.1819], ["C", 0.8333, 0.6667, 0.1819], ["C", 0.8333, 0.1667, 0.1819], ["Si", 1.0, 0.5, 0.2241], ["Si", 0.1667, 0.8333, 0.2241], ["Si", 0.0, 0.0, 0.2241], ["Si", 0.1667, 0.3333, 0.2241], ["Si", 0.3333, 0.6667, 0.2241], ["Si", 0.3333, 0.1667, 0.2241], ["Si", 0.5, 0.5, 0.2241], ["Si", 0.6667, 0.8333, 0.2241], ["Si", 0.5, 1.0, 0.2241], ["Si", 0.6667, 0.3333, 0.2241], ["Si", 0.8333, 0.6667, 0.2241], ["Si", 0.8333, 0.1667, 0.2241], ["C", 0.1667, 0.6667, 0.2381], ["C", 0.3333, 0.0, 0.2381], ["C", 0.1667, 0.1667, 0.2381], ["C", 0.3333, 0.5, 0.2381], ["C", 0.5, 0.8333, 0.2381], ["C", 0.5, 0.3333, 0.2381], ["C", 0.6667, 0.6667, 0.2381], ["C", 0.8333, 0.0, 0.2381], ["C", 0.6667, 0.1667, 0.2381], ["C", 0.8333, 0.5, 0.2381], ["C", 0.0, 0.8333, 0.2381], ["C", 0.0, 0.3333, 0.2381], ["H", 0.1667, 0.6667, 0.2619], ["H", 0.3333, 0.0, 0.2619], ["H", 0.1667, 0.1667, 0.2619], ["H", 0.3333, 0.5, 0.2619], ["H", 0.5, 0.8333, 0.2619], ["H", 0.5, 0.3333, 0.2619], ["H", 0.6667, 0.6667, 0.2619], ["H", 0.8333, 0.0, 0.2619], ["H", 0.6667, 0.1667, 0.2619], ["H", 0.8333, 0.5, 0.2619], ["H", 0.0, 0.8333, 0.2619], ["H", 0.0, 0.3333, 0.2619], ["O", 0.0212, 0.9973, 0.8489], ["O", 0.8693, 0.1733, 0.964], ["Sm", 0.6449, 0.3343, 0.7449], ["Sm", 0.1994, 0.7039, 0.6808], ["O", 0.5569, 0.1382, 0.7143], ["Sm", 0.2066, 0.3392, 0.7288], ["O", 0.1774, 0.3638, 0.9622], ["O", 0.4435, 0.2499, 0.8528], ["O", 0.9606, 0.6426, 0.6968], ["O", 0.7036, 0.2608, 0.8398], ["O", 0.7356, 0.966, 0.7925], ["O", 0.1343, 0.476, 0.6979], ["O", 0.9861, 0.8963, 0.6996], ["O", 0.659, 0.3394, 0.6459], ["Ta", 0.5865, 0.7992, 0.8177], ["O", 0.022, 0.5173, 0.9632], ["O", 0.6465, 0.8265, 0.6471], ["O", 0.2546, 0.9229, 0.7002], ["O", 0.0207, 0.0013, 0.6458], ["O", 0.0616, 0.9596, 0.9004], ["Ta", 0.6322, 0.3899, 0.8288], ["Sm", 0.5497, 0.6522, 0.9353], ["O", 0.3382, 0.6608, 0.9627], ["Sm", 0.4122, 0.456, 0.8702], ["Sm", 0.2865, 0.7259, 0.8679], ["O", 0.7376, 0.8565, 0.8479], ["O", 0.7734, 0.7519, 0.9051], ["O", 0.8539, 0.8255, 0.7527], ["Sm", 0.6886, 0.0575, 0.9342], ["O", 0.6966, 0.2025, 0.776], ["Ta", 0.5131, 0.2942, 0.9345], ["O", 0.1786, 0.6429, 0.8223], ["O", 0.4614, 0.8049, 0.6981], ["O", 0.4955, 0.0006, 0.9643], ["O", 0.8285, 0.6393, 0.6451], ["Ta", 0.0042, 0.3177, 0.6745], ["Ta", 0.8403, 0.7275, 0.7166], ["O", 0.1474, 0.329, 0.6456], ["O", 0.7953, 0.5045, 0.8038], ["O", 0.2263, 0.4615, 0.7724], ["Ta", 0.156, 0.0003, 0.6755], ["O", 0.4152, 0.3068, 0.7424], ["Sm", 0.9822, 0.0357, 0.7998], ["Sm", 0.5268, 0.1005, 0.8716], ["O", 0.2301, 0.1738, 0.6961], ["O", 0.9818, 0.1872, 0.7024], ["Ta", 0.1643, 0.5282, 0.934], ["O", 0.8155, 0.5795, 0.748], ["Sm", 0.3988, 0.9277, 0.7385], ["O", 0.1515, 0.6855, 0.9124], ["O", 0.8545, 0.0546, 0.9002], ["O", 0.6412, 0.5312, 0.8521], ["Ta", 0.8202, 0.6798, 0.7852], ["Ta", 0.223, 0.0936, 0.8629], ["Sm", 0.9654, 0.756, 0.9332], ["O", 0.0012, 0.9836, 0.9617], ["Ta", 0.8703, 0.9126, 0.88], ["O", 0.3216, 0.1485, 0.6455], ["Sm", 0.4547, 0.3282, 0.6793], ["O", 0.9309, 0.2104, 0.8164], ["O", 0.7993, 0.6544, 0.9648], ["O", 0.1533, 0.8282, 0.9653], ["O", 0.5105, 0.3484, 0.7952], ["O", 0.3637, 0.1407, 0.9069], ["O", 0.4987, 0.0036, 0.6454], ["O", 0.0489, 0.3684, 0.9126], ["O", 0.656, 0.3342, 0.9648], ["O", 0.6629, 0.8524, 0.9632], ["Sm", 0.3204, 0.9335, 0.9307], ["O", 0.3508, 0.1685, 0.9625], ["O", 0.6807, 0.7288, 0.6993], ["O", 0.1984, 0.7127, 0.7525], ["O", 0.6282, 0.2232, 0.9144], ["O", 0.3609, 0.0481, 0.7739], ["O", 0.2102, 0.2455, 0.8821], ["O", 0.533, 0.4461, 0.9103], ["O", 0.831, 0.3281, 0.6893], ["O", 0.5726, 0.9727, 0.8332], ["O", 0.1425, 0.1534, 0.7635], ["O", 0.1614, 0.8422, 0.6461], ["Ta", 0.8223, 0.4909, 0.6716], ["Ta", 0.7389, 0.1365, 0.8098], ["O", 0.2781, 0.9442, 0.8646], ["O", 0.3445, 0.6626, 0.647], ["O", 0.4806, 0.9053, 0.901], ["Ta", 0.5062, 0.6746, 0.6762], ["Sm", 0.6538, 0.0581, 0.6797], ["Sm", 0.0749, 0.1754, 0.9289], ["O", 0.9773, 0.8165, 0.8039], ["O", 0.6816, 0.4775, 0.6993], ["O", 0.5035, 0.5171, 0.6462], ["O", 0.338, 0.5739, 0.9054], ["Ta", 0.2448, 0.6347, 0.7846], ["O", 0.2329, 0.1496, 0.8189], ["O", 0.4388, 0.659, 0.8431], ["O", 0.4903, 0.4671, 0.965], ["Ta", 0.325, 0.1951, 0.7789], ["O", 0.8405, 0.1751, 0.6454], ["O", 0.9958, 0.4987, 0.6464], ["O", 0.6505, 0.6788, 0.7981], ["O", 0.4454, 0.7762, 0.7849], ["O", 0.4023, 0.5018, 0.698]]}, "definitions": "The barrier for holes is the channel's valence edge less the insulator's, and that for electrons is the insulator's conduction edge less the channel's. By our own rule, the glass's valence edge passes over one filled level for every 20 anions, which in oxides usually puts it 0.2 to 0.7 eV under the highest, and with nitrogen can put it further. Its conduction edge passes over up to as many empty levels that are spread over fewer than ten atoms.", "run_times": ["r²SCAN and HSE06 on the channel's crystal in our DFT code (8 atoms): 8 s on 16 vCPUs (Intel Xeon).", "melt, quench and vibrations of the glass with PET-MAD, 6 runs (96 atoms): 1,898 to 2,671 s each on 4 vCPUs (AMD EPYC, Intel Xeon).", "r²SCAN relaxation of the glass in our DFT code, 6 runs (96 atoms): 141 to 667 s each on 16 vCPUs (AMD EPYC, Intel Xeon).", "levels of the glass in our DFT code, once with HSE06 and twice with dielectric-dependent PBE0, 6 runs (96 atoms): 195 to 432 s each on 16 vCPUs (AMD EPYC, Intel Xeon).", "melt and quench of the insulator on the channel with PET-MAD, 10 runs (270 atoms): 697 to 2,764 s each on 16 vCPUs (AMD EPYC, Intel Xeon).", "r²SCAN relaxation of the stack in our DFT code, 10 runs (366 atoms): 215 to 384 s each on 16 vCPUs (AMD EPYC, Intel Xeon)."]}